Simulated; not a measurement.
{"formula": "Sr2ZnGa", "space_group": "P4/mmm", "property": "relaxed structure and formation energy", "method": {"name": "r²SCAN", "program": "dft", "known_error": "On alloys and other crystals with few anions or none in our tests, it missed measured formation enthalpies by 0.05 eV per atom and volumes by 1.5% on average. Its competing phases and elements may have used any of our builds. Put on one zero, their energies agreed within 0.13 meV per atom in nine of ten, but about one magnetic run in fifty ended in another state."}, "notes": ["A learned potential took the relaxation's first steps, and DFT finished it. No distortion of lower symmetry was looked for, except any that an order of spins or orbitals brings, so the crystal may be unstable against one.", "The hull is built from a list of measured and predicted phases of these elements, in the same method. Most of those were relaxed by a learned potential and then loosely by DFT, which in a few left the potential's cell as it was.", "The states at the Fermi level are averaged over about 0.1 eV.", "The formation energy is relative to fcc Sr (ferromagnetic in r²SCAN, unlike the real metal; the moments lower that metal by about 8 meV per Sr atom), hcp Zn and α-Ga."], "caution": "Some of these results are doubtful; see the notes after them.", "values": {"formation_energy_eV_per_atom": -0.281, "energy_above_hull_meV_per_atom": 74, "cohesive_energy_eV_per_atom": 2.26, "band_gap_eV": 0.0, "states_at_fermi_level_per_eV_per_atom": 0.65, "unenhanced_sommerfeld_coefficient_mJ_per_K2_per_mol_of_atoms": 1.53, "density_g_per_cm3": 4.4, "volume_Å3_per_atom": 29.26, "magnetic_order": "none", "list_of_orders": [{"order": "spins opposed in all of the Ga–Ga pairs at 3.85 Å (0.2 μB on Ga)", "energy_meV_per_magnetic_atom": -4.0}, {"order": "no moments", "energy_meV_per_magnetic_atom": 0}], "dimensions_of_bonding": 3, "is_polar": false, "nearest_neighbours_Å": {"Sr–Ga": 3.36, "Sr–Zn": 3.37}, "neighbours": {"Sr": "4 Ga at 3.36 Å, 4 Zn at 3.37 Å and 6 Sr (4 at 3.86, 1 at 3.92 and 1 at 3.95 Å)", "Zn": "8 Sr at 3.37 Å", "Ga": "8 Sr at 3.36 Å"}, "shortest_distances_of_other_pairs_Å": {"Zn–Zn": 3.86, "Ga–Ga": 3.86, "Zn–Ga": 3.94}, "lowest_mixture_of_other_formulas": [{"formula": "Sr8Ga7", "space_group": "P2_13", "share_of_atoms": 0.536, "formation_energy_eV_per_atom": -0.481, "structure_is_from": "the Materials Project"}, {"formula": "SrZn", "space_group": "Pnma", "share_of_atoms": 0.357, "formation_energy_eV_per_atom": -0.201, "structure_is_from": "the Materials Project"}, {"formula": "SrZn2", "space_group": "Imma", "share_of_atoms": 0.107, "formation_energy_eV_per_atom": -0.246, "structure_is_from": "the Materials Project"}], "energy_above_that_mixture_meV_per_atom": 74}, "structure": {"cell": {"a": 3.856, "c": 7.87}, "sites": [["Sr", "2g", 0, 0, 0.2511], ["Zn", "1c", 0.5, 0.5, 0], ["Ga", "1d", 0.5, 0.5, 0.5]], "relaxed_in": "r²SCAN", "before_relaxation": {"source": "a calculated one from the Alexandria database", "space_group": "P4/mmm", "cell": {"a": 3.901, "c": 7.864}, "sites": [["Sr", "2g", 0, 0, 0.2535], ["Zn", "1c", 0.5, 0.5, 0], ["Ga", "1d", 0.5, 0.5, 0.5]]}}, "notes_on_the_results": {"notes": ["Another structure of this formula, one from Alexandria in space group P2_1/m, lies 58 meV per atom below the crystal. That structure has a formation energy of −0.339 eV per atom and 31.2 Å³ per atom, and is listed with 8 atoms in its primitive cell. On its own mesh of k-points, that structure's gap is zero in r²SCAN.", "This is the lowest state found from seven collinear starts. The list's distances and energies, per Ga, are from rougher runs with fewer k-points, on the structure relaxed from parallel spins. With the two compared states relaxed and with the full k-points, none of them keeps its moments."]}, "run_times": {"relaxation_and_ground_state": ["The learned potential PET-MAD, first guess at the structure, which DFT may not use (4 atoms): 8 s on 4 vCPUs (AMD EPYC).", "r²SCAN single point, 12 runs: from 6 s (4 atoms, 294 k-points, light settings) to 23 s (8 atoms, 150 k-points, spin-polarised, light settings) on 4 vCPUs (Intel Xeon), summing to 2.5 min.", "r²SCAN single point, 2 runs (8 atoms, 864 k-points, spin-polarised): 13 to 28 s each on 16 vCPUs.", "r²SCAN relaxation (4 atoms, 384 k-points, 4 steps): 11 s on 4 vCPUs (Intel Xeon).", "r²SCAN relaxation (4 atoms, 1,728 k-points, 4 steps): 7 s on 16 vCPUs (Intel Xeon).", "r²SCAN single point with band energies (4 atoms, 384 k-points, bands at 175 k-points): 19 s on 4 vCPUs (Intel Xeon).", "Together these used 26 vCPU-minutes."]}}